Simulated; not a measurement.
{"formula": "CdVF6", "space_group": "P-1", "property": "band gap and magnetic moments under pressure", "method": {"name": "r²SCAN+U (U = 1 eV on V), from cells of slightly less and more volume with the shape and atoms relaxed, at 0 K", "program": "dft", "known_error": "In our tests of r²SCAN on nine mostly stiff crystals without moments, the gap's dE/d ln V was on average 1.0 eV from the measured one and its dE/dP 7 meV per GPa, though a soft crystal's error per GPa can be many times that, and those tests say nothing of a magnet's slopes."}, "notes": ["The remaining notes are on the crystal's structure and ground state.", "The crystal's structure is within 0.1 Å of space group R-3.", "In our tests on five chlorides and bromides, the gap in r²SCAN with a U was up to 1.5 eV too narrow. We have tested no fluoride, whose gap may be several eV too narrow.", "r²SCAN+U can choose the wrong magnetic order, or give one to a crystal that really has none.", "A U can give moments to a compound with one d electron that really has none, as it does the metal SrVO₃, and VO₂, whose ions really pair.", "With a U, an order of the d orbitals can distort a crystal far more than it really does."], "caution": "Some of these results are doubtful; see the notes after them.", "values": {"gap_slope_with_pressure_meV_per_GPa": -26.3, "gap_slope_with_log_volume_eV": 0.45, "least_direct_gap_slope_with_log_volume_eV": 0.21, "log_moment_slope_with_log_volume": 0.0, "hydrostatic_bulk_modulus_GPa": 17.0}, "structure": {"cell": {"a": 5.131, "b": 5.152, "c": 5.615, "alpha": 62.72, "beta": 63.32, "gamma": 60.47}, "sites": [["Cd", "1a", 0, 0, 0], ["V", "1h", 0.5, 0.5, 0.5], ["F", "2i", 0.139, 0.417, 0.7216], ["F", "2i", 0.2793, 0.8667, 0.2703], ["F", "2i", 0.4103, 0.7157, 0.7288]], "relaxed_in": "r²SCAN+U (U = 1 eV on V)", "starting_structure": "a calculated one, made by putting other elements into a structure from the Materials Project or the Crystallography Open Database and relaxing it with the learned potential PET-OMat"}, "ground_state": {"method": "r²SCAN+U", "program": "dft", "energy_above_hull_meV_per_atom": 0, "band_gap_eV": 1.35, "magnetic_order": "ferromagnetic", "kind_of_order_is_decided_in_this_method": false}, "notes_on_the_results": {"notes": ["With 2% less and more volume (steps of 0.02 in ln V), and the shape and atoms relaxed, in the same magnetic order, the pressure changes by +0.38 and −0.30 GPa, which is a bulk modulus of 17.0 GPa. Each 1% of volume changes a by 0.57%, b by 0.49% and c by 0.10%, and the angles too.", "The r²SCAN+U gap changes by −8 meV when squeezed and by +10 meV when stretched, so dE/d ln V is 0.45 eV and dE/dP is −26.3 meV per GPa.", "The least direct gap changes by −7 meV when squeezed and by +2 meV when stretched, so its dE/d ln V is 0.21 eV and its dE/dP is −12.2 meV per GPa. The two sides differ, so that slope is rough.", "The integral of the spin density's size, which is 0.14 μB per atom, changes by −0.01% when squeezed and by +0.01% when stretched, so d ln m/d ln V is 0.00. The net moment doesn't change.", "A slope of under 1 eV in the volume is within the method's error, so even its sign is unsure.", "The remaining notes are on the crystal's structure and ground state.", "The crystal's relaxation began in space group R-3 with 8 atoms in the primitive cell, and didn't keep that symmetry.", "The magnetic order is undecided, since the lowest states are too close to rank with confidence.", "The gap depends on the order: in r²SCAN+U and on the same k-points, another state, with opposed spins and no net moment, has a gap that is 0.12 eV wider."]}, "run_times": {"this_property": ["r²SCAN+U relaxation in a fixed cell, 11 runs (8 atoms, 392 k-points, spin-polarised): from 22 s (1 step) to 2.1 min (6 steps) on 16 vCPUs (Intel Xeon), summing to 11 min.", "r²SCAN+U single point with band energies, 3 runs (8 atoms, 392 k-points, spin-polarised): from 17 s to 23 s (both of those: bands at 128 k-points) on 16 vCPUs (Intel Xeon), summing to 62 s.", "Together these used 3.1 vCPU-hours."]}}